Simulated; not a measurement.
{"formula": "Mn2Ti3V(PO4)6", "space_group": "P1", "property": "magnetic ground state among collinear orders", "method": {"name": "r²SCAN+U (U = 1.7 eV on Mn, 1.4 eV on Ti and 1 eV on V)", "program": "dft", "known_error": "On oxides and halides with a U in our tests, it told rightly whether a magnet has a net moment or is an antiferromagnet in 158 of 184, missed measured ordered moments by 0.3 μB on average, and gave an order to 10 of 11 that really have none. Its competing phases and elements may have used one too. Put on one zero, their energies agreed within 0.13 meV per atom in nine of ten, but about one magnetic run in fifty ended in another state."}, "notes": ["The moments are spins alone, and a site's is that within a sphere whose radius is about 0.4 of its atom's shortest bond.", "A label such as Mn1 counts that element's sites, in the structure's order.", "In our tests on oxides, the gap in r²SCAN with a U missed measured ones by 0.5 eV on average, and was about as often too wide as too narrow.", "With a U, an order of the d orbitals can distort a crystal far more than it really does."], "caution": "Some of these results are doubtful; see the notes after them.", "values": {"magnetic_order": "antiferromagnetic", "kind_of_order_is_decided_in_this_method": false, "net_moment_μB_per_formula_unit": 0.0, "site_moments_μB": {"Mn1": [4.36, -4.36], "Mn2": [4.32, -4.32], "Ti1": [0.04, -0.04], "Ti2": [0.67, -0.67], "V": [1.52, -1.52]}, "list_of_orders": [{"order": "the ground state's order (spins opposed in all of the Mn2–V pairs at 2.99 Å, none of the Mn1–Ti2 pairs at 4.97 Å, half of the Mn1–V pairs at 4.98 Å, half of the Mn1–Ti2 pairs at 4.99 Å and none of the Mn1–V pairs at 5.00 Å)", "energy_meV_per_magnetic_atom": -14.5}, {"order": "spins opposed in all of the Mn2–V pairs at 2.99 Å, none of the Mn1–Ti2 pairs at 4.97 Å, all of the Mn1–V pairs at 4.98 Å, none of the Mn1–Ti2 pairs at 4.99 Å and all of the Mn1–V pairs at 5.00 Å", "energy_meV_per_magnetic_atom": -14.5}, {"order": "spins opposed in all of the Mn2–V pairs at 2.99 Å, all of the Mn1–Ti2 pairs at 4.97 Å, none of the Mn1–V pairs at 4.98 Å, all of the Mn1–Ti2 pairs at 4.99 Å and none of the Mn1–V pairs at 5.00 Å", "energy_meV_per_magnetic_atom": -14.3}, {"order": "parallel spins", "energy_meV_per_magnetic_atom": 0}]}, "structure": {"cell": {"a": 8.551, "b": 8.566, "c": 8.581, "alpha": 60.19, "beta": 60.33, "gamma": 60.32}, "sites": [["Mn", "1a", 0, 0, 0], ["Mn", "1a", 0.4985, 0.4999, 0.4966], ["Ti", "1a", 0.146, 0.1474, 0.1464], ["Ti", "1a", 0.3563, 0.3589, 0.3569], ["Ti", "1a", 0.8524, 0.8545, 0.8531], ["V", "1a", 0.6413, 0.6407, 0.6397], ["P", "1a", 0.0372, 0.4563, 0.7523], ["P", "1a", 0.2497, 0.9575, 0.5458], ["P", "1a", 0.4538, 0.7541, 0.0374], ["P", "1a", 0.5458, 0.2512, 0.9563], ["P", "1a", 0.7517, 0.0384, 0.4548], ["P", "1a", 0.9554, 0.5468, 0.2488], ["O", "1a", 0.0088, 0.385, 0.1807], ["O", "1a", 0.0605, 0.2625, 0.9158], ["O", "1a", 0.0858, 0.9337, 0.7388], ["O", "1a", 0.1113, 0.5152, 0.3075], ["O", "1a", 0.1827, 0.0101, 0.3834], ["O", "1a", 0.2296, 0.4497, 0.5911], ["O", "1a", 0.2595, 0.9175, 0.0638], ["O", "1a", 0.3079, 0.1136, 0.5143], ["O", "1a", 0.3834, 0.1846, 0.007], ["O", "1a", 0.4112, 0.7651, 0.5514], ["O", "1a", 0.4471, 0.5924, 0.2301], ["O", "1a", 0.4861, 0.6998, 0.8797], ["O", "1a", 0.5139, 0.3088, 0.1123], ["O", "1a", 0.5524, 0.4128, 0.7634], ["O", "1a", 0.5902, 0.2308, 0.4481], ["O", "1a", 0.6145, 0.8221, 0.989], ["O", "1a", 0.6962, 0.8802, 0.4867], ["O", "1a", 0.7395, 0.0877, 0.932], ["O", "1a", 0.7629, 0.5518, 0.4086], ["O", "1a", 0.8198, 0.9887, 0.6153], ["O", "1a", 0.8802, 0.4901, 0.6934], ["O", "1a", 0.9152, 0.0634, 0.2615], ["O", "1a", 0.9329, 0.7406, 0.0847], ["O", "1a", 0.9872, 0.6167, 0.8202]], "relaxed_in": "r²SCAN+U (U = 1.7 eV on Mn, 1.4 eV on Ti and 1 eV on V)", "starting_structure": "a calculated one from the Materials Project"}, "ground_state": {"method": "r²SCAN+U", "program": "dft", "energy_above_hull_meV_per_atom": 0}, "notes_on_the_results": {"notes": ["By their coarse meshes of k-points, the list's energies can be several meV off.", "The crystal's structure is within 0.1 Å of space group R3.", "The crystal's relaxation began in space group R3 with 36 atoms in the primitive cell, and didn't keep that symmetry.", "The magnetic order is undecided, since the lowest states are too close to rank with confidence. One of them has a net moment of 7.0 μB per formula unit, and the values are for another. Spins are opposed in all of the Mn2–Ti2 pairs at 2.95 Å and in all of the Mn2–V pairs at 2.98 Å.", "This is the lowest state found from 32 collinear starts. The list's distances and energies, per magnetic atom, are from rougher runs with fewer k-points, on the structure relaxed from parallel spins. With the two compared states relaxed and with the full k-points, this state lies 16.3 meV per magnetic atom below parallel spins. The list leaves out further states, from −14.3 up. The atoms that count as magnetic here are all of the Mn, 1/3 of the Ti and all of the V.", "The electrons with a U may settle in several states, and this is the lowest that a search found in this cell. The orbitals with a U have less symmetry than the starting structure, and the atoms were free to follow. A run that starts from free atoms' orbitals, with high parallel spins, ends instead in a metal. That lies 7 meV per atom above the lowest state that a search of the orbitals finds, with both on a starting guess that a learned potential had relaxed and DFT hadn't."]}}